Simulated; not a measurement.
{"formula": "Sn2TeSe", "space_group": "Pmc2_1", "property": "band gap", "method": {"name": "HSE06, without phonons or spin–orbit coupling, but for the values that name the coupling", "program": "dft", "known_error": "In our tests on 27 semiconductors to which it gave under 1 eV, HSE06 missed the measured gap by 0.2 eV on average."}, "notes": ["HSE06's band edges were sought on its k-mesh, at points where the ground state's bands lie at or near their edges, and where its own levels pointed to a narrower gap. So a place that symmetry doesn't fix is usually taken from those bands, and is only rough.", "The change that spin–orbit coupling makes to the gap is from HSE06 made self-consistent with it.", "In our tests on 16 gaps under 4 eV, HSE06 with the coupling was 0.2 eV narrower than measured on average, and it can be 1 eV narrower in an ionic crystal.", "Coordinates of k are in the reciprocal axes of the conventional cell."], "values": {"band_gap_eV": 0.83, "gap_type": "indirect", "valence_top_at": "zone-boundary point k = (0, 0.5, 0)", "conduction_bottom_at": "near k = (0.48, 0.12, 0)", "least_direct_gap_eV": 1.1, "least_direct_gap_at": "near k = (0, 0.44, 0)", "band_gap_with_spin_orbit_eV": 0.73, "least_direct_gap_with_spin_orbit_eV": 0.97}, "structure": {"cell": {"a": 4.263, "b": 4.725, "c": 11.865}, "sites": [["Sn", "2a", 0, 0.1106, 0], ["Sn", "2b", 0.5, 0.3228, 0.2365], ["Te", "2a", 0, 0.2458, 0.7535], ["Se", "2b", 0.5, 0.2617, 0.4652]], "relaxed_in": "r²SCAN+rVV10", "starting_structure": "a calculated one from the Open Quantum Materials Database"}, "ground_state": {"method": "r²SCAN+rVV10", "program": "dft", "energy_above_hull_meV_per_atom": 21, "band_gap_eV": 0.66, "band_gap_with_spin_orbit_eV": 0.58, "magnetic_order": "none"}, "run_times": {"this_property": ["HSE06 single point with band energies, 2 runs (8 atoms): 15 s (18 k-points, bands at 4 k-points) and 33 s (72 k-points, bands at 10 k-points) on 16 vCPUs (AMD EPYC).", "HSE06+SOC single point with band energies (8 atoms, 18 k-points, bands at 4 k-points): 93 s on 16 vCPUs (AMD EPYC).", "Together these used 38 vCPU-minutes."]}}